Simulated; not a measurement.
{"formula": "SeS2", "space_group": "C2", "property": "band gap under pressure", "method": {"name": "r²SCAN+rVV10, from cells of slightly less and more volume with the shape and atoms relaxed, at 0 K", "program": "dft", "known_error": "In our tests of r²SCAN on nine mostly stiff crystals without moments, the gap's dE/d ln V was on average 1.0 eV from the measured one and its dE/dP 7 meV per GPa, though a soft crystal's error per GPa can be many times that."}, "notes": ["Its molecules, chains or layers are only weakly bound to one another, so the modulus, and any slope per GPa, is rough.", "The remaining notes are on the crystal's structure and ground state.", "Another structure of this formula, one from Alexandria in space group P1, lies 19 meV per atom below the crystal.", "The gap in r²SCAN+rVV10 is typically 20 to 30% too narrow, by our tests."], "structure": {"cell": {"a": 5.325, "b": 7.829, "c": 4.545, "beta": 121.3}, "sites": [["Se", "2a", 0, 0, 0], ["S", "4c", 0.1609, 0.8219, 0.4402]], "relaxed_in": "r²SCAN+rVV10", "starting_structure": "a calculated one from the Alexandria database"}, "values": {"gap_slope_with_pressure_meV_per_GPa": -191, "gap_slope_with_log_volume_eV": 2.34, "least_direct_gap_slope_with_log_volume_eV": 1.47, "hydrostatic_bulk_modulus_GPa": 12.2}, "ground_state": {"method": "r²SCAN+rVV10", "program": "dft", "energy_above_hull_meV_per_atom": 65, "band_gap_eV": 1.47, "magnetic_order": "none"}, "notes_on_the_results": {"notes": ["With 2% less and more volume (steps of 0.02 in ln V), and the shape and atoms relaxed, the pressure changes by +0.26 and −0.23 GPa, which is a bulk modulus of 12.2 GPa. Each 1% of volume changes a by 0.46%, b by 0.61% and c by 0.06%, and the angles too.", "The r²SCAN+rVV10 gap changes by −50 meV when squeezed and by +44 meV when stretched, so dE/d ln V is 2.34 eV and dE/dP is −191.0 meV per GPa.", "The least direct gap changes by −29 meV when squeezed and by +29 meV when stretched, so its dE/d ln V is 1.47 eV and its dE/dP is −119.9 meV per GPa."]}, "run_times": {"this_property": ["r²SCAN+rVV10 relaxation in a fixed cell, 9 runs (3 atoms, 8×8×8 k-mesh): from 7 s (1 step) to 16 s (5 steps) on 16 vCPUs (AMD EPYC), summing to 98 s.", "r²SCAN+rVV10 single point with band energies, 3 runs (3 atoms, bands at 100 k-points): from 8 s to 9 s (both of those: 105 k-points) on 4 vCPUs (AMD EPYC), summing to 26 s.", "Together these used 28 vCPU-minutes."]}}